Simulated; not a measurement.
{"formula": "KCd2GaO4", "space_group": "I-42m", "property": "spin–orbit splittings at the band edges", "method": {"name": "r²SCAN with spin–orbit coupling", "program": "dft", "known_error": "In our tests on 11 semiconductors with no atom heavier than tellurium, r²SCAN's split-off energies were typically 5% under the measured ones (in Carrier and Wei, arXiv:cond-mat/0403409), while its gaps are usually too narrow, and its spin splittings have had only one test against measurement (Sakano et al., arXiv:1205.3005)."}, "notes": ["The bands, and so the gap, were made self-consistent with spin–orbit coupling, with no atom moved.", "The remaining notes are on the crystal's structure and ground state.", "The gap of an oxide of Zn, Cd, In or tetravalent Sn in r²SCAN is often half the real one."], "structure": {"cell": {"a": 5.634, "c": 7.488}, "sites": [["K", "2a", 0, 0, 0], ["Cd", "4d", 0, 0.5, 0.25], ["Ga", "2b", 0, 0, 0.5], ["O", "8i", 0.1937, 0.1937, 0.3634]], "relaxed_in": "r²SCAN", "starting_structure": "a calculated one from the Alexandria database"}, "values": {"r²SCAN_gap_without_the_coupling_eV": 1.42, "r²SCAN_gap_with_the_coupling_eV": 1.42, "valence_top_at": "Γ", "conduction_bottom_at": "Γ", "valence_spin_splitting_meV": 0, "valence_spin_splitting_coefficient_α_eV_Å": "under 0.05", "conduction_spin_splitting_meV": 0, "conduction_spin_splitting_coefficient_α_eV_Å": "under 0.05"}, "ground_state": {"method": "r²SCAN", "program": "dft", "energy_above_hull_meV_per_atom": 56, "magnetic_order": "none"}, "notes_on_the_results": {"notes": ["Without the coupling, neither edge is a threefold level that lies clear of the other bands, so no split-off energy is given.", "Spins at the valence edge: the band's two branches lie within 1 meV of each other. Near Γ they have no splitting that is linear in k, or one with a coefficient under 0.05 eV Å. The fit gives about 0.020, which is too small to be resolved here.", "Spins at the conduction edge: the band's two branches lie within 1 meV of each other. Near Γ they have no splitting that is linear in k, or one with a coefficient under 0.05 eV Å. The fit gives about 0.040, which is too small to be resolved here."]}, "run_times": {"this_property": ["r²SCAN+SOC single point with band energies (8 atoms, 75 k-points, with a search for the band edges over many further k-points): 17 s on 16 vCPUs (Intel Xeon)."]}}